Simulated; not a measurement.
{"formula": "Sr3P14", "space_group": "P2_1/c", "property": "Seebeck coefficient against doping and temperature", "of": {"carriers": "holes"}, "method": {"name": "Boltzmann equation at a constant relaxation time, on HSE06's bands with spin–orbit coupling, as our own script fitted them to its levels and r²SCAN's", "program": "The DFT code and BoltzTraP2 26.3.1", "known_error": "In our only tests with gaps over 1 eV in r²SCAN, on three oxides and TiCoSb, whose gaps reach 2.2 eV, it fell short of all 14 measured coefficients, typically by a third. Our checks add no k-points between the lines that a note describes, so a value can occasionally be off by several times what they show, above all where many bands cross near an edge, as in a supercell."}, "notes": ["Each mass is that of one parabolic band with as many holes and the same conductivity or Seebeck coefficient.", "The values without an axis are for grains of all orientations side by side. In so low a symmetry the axes are the conductivity's principal ones, which are found anew at each doping and temperature.", "While one sign of carrier conducts, the coefficient depends on how the relaxation time changes with energy, and not on its length. The second set of values has scattering in proportion to the density of states, which in doped crystals missed measurements by more, nearly always falling short, and sometimes had the wrong sign.", "Doping only moves the Fermi level in the static crystal's bands, which is crude at 10²¹ per cm³. Phonon drag and polarons are left out, and whether the crystal can be so doped or so heated isn't calculated.", "The remaining notes are on the crystal's structure and ground state.", "The gap in r²SCAN is typically 20 to 30% too narrow, by our tests."], "caution": "Some of these results are doubtful; see the notes after them.", "structure": {"cell": {"a": 6.386, "b": 12.804, "c": 11.782, "beta": 122.72}, "sites": [["Sr", "2a", 0, 0, 0], ["Sr", "4e", 0.1954, 0.1578, 0.3872], ["P", "4e", 0.0273, 0.1472, 0.6461], ["P", "4e", 0.2454, 0.2273, 0.1376], ["P", "4e", 0.2526, 0.0021, 0.684], ["P", "4e", 0.2792, 0.0822, 0.859], ["P", "4e", 0.3796, 0.7079, 0.7287], ["P", "4e", 0.3888, 0.6758, 0.5485], ["P", "4e", 0.4266, 0.5516, 0.8186]], "relaxed_in": "r²SCAN", "starting_structure": "a calculated one from the Materials Project"}, "values": {"net_doping_per_cm3": [1e+18, 1e+19, 1e+20, 1e+21], "seebeck_coefficient_microvolt_per_K": {"300 K": [685, 487, 292, 115], "600 K": [758, 560, 362, 168], "900 K": [792, 594, 396, 198]}, "seebeck_coefficient_with_scattering_by_density_of_states_microvolt_per_K": {"300 K": [612, 414, 223, 80], "600 K": [720, 521, 325, 145], "900 K": [770, 572, 374, 184]}, "seebeck_coefficient_by_axis_microvolt_per_K": {"best conducting": {"300 K": [662, 464, 270, 97], "600 K": [744, 545, 348, 162], "900 K": [790, 591, 394, 205]}, "second": {"300 K": [703, 504, 307, 114], "600 K": [758, 560, 361, 163], "900 K": [796, 598, 398, 192]}, "third": {"300 K": [702, 504, 310, 137], "600 K": [776, 578, 380, 178], "900 K": [791, 593, 394, 196]}}, "conductivity_over_relaxation_time_1e18_per_ohm_m_s": {"300 K": [0.012, 0.12, 1.2, 9.7], "600 K": [0.0087, 0.087, 0.86, 7.6], "900 K": [0.0069, 0.069, 0.69, 6.3]}, "conductivity_over_relaxation_time_by_axis_1e18_per_ohm_m_s": {"best conducting": {"300 K": [0.016, 0.16, 1.5, 11], "600 K": [0.0098, 0.098, 0.96, 8.1], "900 K": [0.0074, 0.074, 0.74, 6.8]}, "second": {"300 K": [0.011, 0.11, 1.1, 10], "600 K": [0.0084, 0.084, 0.83, 7.4], "900 K": [0.0067, 0.067, 0.66, 6.1]}, "third": {"300 K": [0.0096, 0.096, 0.95, 8.4], "600 K": [0.0079, 0.079, 0.79, 7.4], "900 K": [0.0067, 0.067, 0.66, 6.0]}}, "fermi_level_below_the_valence_band_top_eV": {"300 K": [-0.14, -0.08, -0.02, 0.06], "600 K": [-0.35, -0.23, -0.11, 0.03], "900 K": [-0.57, -0.39, -0.21, -0.02]}, "conductivity_mass_in_electron_masses": {"300 K": [2.3, 2.3, 2.3, 2.9], "600 K": [3.2, 3.2, 3.3, 3.7], "900 K": [4.1, 4.1, 4.1, 4.5]}, "seebeck_mass_in_electron_masses": {"300 K": [4.4, 4.4, 4.4, 4.3], "600 K": [3.9, 3.9, 3.9, 3.6], "900 K": [3.4, 3.4, 3.3, 3.1]}, "highest_power_factor_over_relaxation_time_1e10_W_per_m_K2_s": {"300 K": 15, "600 K": 22, "900 K": 25}, "doping_at_that_power_factor_per_cm3": {"300 K": 5e+20, "600 K": 8e+20, "900 K": 1e+21}, "seebeck_coefficient_at_that_power_factor_microvolt_per_K": {"300 K": 170, "600 K": 186, "900 K": 198}, "gap_of_these_bands_eV": 2.54}, "ground_state": {"method": "r²SCAN", "program": "dft", "energy_above_hull_meV_per_atom": 3, "magnetic_order": "none"}, "notes_on_the_results": {"notes": ["The bands are r²SCAN's, corrected by a fit to HSE06's own levels at 33 k-points. Near the edges the fit misses a point that is left out of it by about 6 meV, on average.", "The bands have a gap of 2.54 eV, against a gap of 2.09 eV in r²SCAN with spin–orbit coupling.", "The sums count the calculated bands' states within 1.2 eV of the band edges, with BoltzTraP2's limit on the Fermi function's argument (fd._FD_XMAX) set to 60. For the second set, our script finds the mean squared velocity at each energy in bins of 0.005 meV, on up to eight randomly shifted k-meshes.", "BoltzTraP2 interpolated the bands from 1,202 k-points that symmetry leaves distinct, and misses further points near the edges by about 2 meV. The crystal's lattice planes lie up to 12.8 Å apart, so each k-point near a band edge was put on a line of 16 across the zone, at right angles to those planes. As a check, the sums were repeated with lines of half as many, and with a Fourier series that is smoother from one line to the next, each time with other random shifts. That changes the given tables of Seebeck coefficients and conductivities by 5% or less, with a coefficient's size taken as at least 86 μV/K and at most 500.", "The highest power factor is sought among the dopings of 10¹⁷ to 10²¹ per cm³ that give the coefficient the carriers' own sign, and leave the Fermi level within 0.5 eV of the gap. At 900 K it is still rising at one of those limits."]}, "run_times": {"this_property": ["r²SCAN+SOC single point with band energies, 9 runs (34 atoms, 12 k-points): from 13 s (bands at 3 k-points) to 3.1 min (bands at 67 k-points) on 16 vCPUs (AMD EPYC), summing to 15 min.", "Gaussian-process model of a hybrid's correction to the bands, 3 runs: 3 to 5 s each on 4 vCPUs (AMD EPYC), summing to 12 s.", "HSE06+SOC single point with band energies, 3 runs (34 atoms, 4 k-points, light settings): from 2.7 min (bands at 9 k-points) to 3.0 min (bands at 12 k-points) on 32 vCPUs (AMD EPYC), summing to 8.6 min.", "r²SCAN+SOC single point with band energies, 13 runs (34 atoms, 12 k-points): from 92 s to 8.3 min (both of those: bands at 64 k-points) on 16 vCPUs (Intel Xeon), summing to 60 min.", "BoltzTraP2, band interpolation and Boltzmann transport, 3 runs (34 atoms, 30 bands): from 25 s to 32 s (both of those: 1,202 irreducible k-points) on 4 vCPUs (AMD EPYC), summing to 82 s.", "Together these used 25 vCPU-hours."]}}